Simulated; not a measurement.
{"material": "amorphous Si₃₄Ge₂₇Te₃₉", "family": "selector and phase-change alloys", "design": {"base": "Te", "second": "Ge", "second_percent": 27, "third": "Si", "third_percent": 34, "fourth": null, "fourth_percent": 0}, "nominal_atomic_percent": {"Ge": 27.0, "Si": 34.0, "Te": 39.0}, "method": "One cell of this glass, which learned potentials quenched from the melt and DFT then relaxed. One cell's values scatter about the glass's. The melts were cooled under a load, which was chosen to bring six trial glasses near their measured densities. So fast a quench leaves more disorder than a real glass has, and the composition may really crystallise or unmix. VASP then calculated the cells in r²SCAN+rVV10 at one k-point, without spin. A cell counts as relaxed if no force is over 0.15 eV/Å. A learned potential proposes how the ions follow a strain or a field, and directions in which it slides are pinned. That can leave one cell's modulus a fifth too high. The moduli are Voigt's averages, an upper bound. Neighbours are counted within 0.4 Å of the sum of their covalent radii but not across four-membered rings, and their means are over the atoms. The mean bond length averages each kind of bond's median. The formation energy is from the elements' crystals and molecules, whose runs had their own cutoff and k-meshes, with no correction. The electrons' responses are plain r²SCAN's. The spectrum is of independent electrons on a finer mesh, with the empty bands raised by HSE06's shift. Tauc's line is fitted where α is 100,000 to 400,000 per cm. The index is at 1550 nm, from that spectrum alone. The index leaves out the defects' absorption, below the Tauc gap or under 0.25 eV in r²SCAN. A nearly gapless cell's index can be a fifth from the others'.", "check_against_measurements": {"summary": "Against measurements on chalcogenide films and glasses, this method's mean error, and its root-mean-square error in a change, were: density 3% low and 4% (32 cases, and 1 with no value); Young's modulus 14% low and 20% (32 cases); index 7% high and 11% (18 cases); dielectric constant κ 4% high and 24% (8 cases, and 2 with no value); Tauc gap 22% low and 29% (27 cases). Over amorphous materials of all sorts, they were 1% high and 2% for 50 bond lengths, and 1% high and 13% for 53 coordination numbers. Between like materials the Tauc gap did no better than predicting no change. There were too few cases to judge dielectric constant κ. No formation energy or thermal conductivity was compared.", "properties": {"density": {"bar": "met", "least_change_taken_as_resolved": "10%"}, "Young's modulus": {"bar": "missed, with an error in a change of 20%, against a bar of 13% and 44% for predicting no change", "least_change_taken_as_resolved": "22%"}, "refractive index": {"bar": "missed, with an error in a change of 11%, against a bar of 3.5% and 22% for predicting no change", "least_change_taken_as_resolved": "13%"}, "mean bond length": {"bar": "missed, with an error in a change of 2.7% among films, against a bar of 2% and 22% for predicting no change", "least_change_taken_as_resolved": "4%"}, "mean coordination number": {"bar": "missed, with an error in a change of 13% (15% among films), against a bar of 10% and 69% for predicting no change", "least_change_taken_as_resolved": "17%"}}, "failed": {"Tauc gap, between like materials": "an error in a change of 29%, against a bar of 9% and 24% for predicting no change"}}, "atoms_in_the_cell": {"Ge": 27, "Si": 34, "Te": 39}, "density_g_per_cm3": 4.617, "youngs_modulus_gpa": 41.771, "mean_coordination": 3.2, "mean_bond_length_angstrom": 2.517, "formation_energy_ev_per_atom": 0.086, "static_dielectric_constant": 18.402, "refractive_index": 4.105, "tauc_gap_ev": 0.675, "bulk_modulus_gpa": 27.901, "shear_modulus_gpa": 16.702, "electronic_dielectric_constant": 13.334, "hse06_gap_between_levels_at_gamma_ev": 0.735, "failures": [], "structure_from_the_learned_potential": {"cubic_cell_side_angstrom": 14.138, "positions_angstrom": {"Ge": [[11.534, 4.856, 8.745], [12.959, 0.699, 4.565], [11.849, 1.667, 6.541], [8.672, 9.992, 1.445], [11.703, 9.592, 7.137], [5.343, 7.402, 13.578], [2.049, 0.992, 12.556], [9.534, 0.836, 7.258], [0.944, 12.601, 6.294], [12.8, 11.789, 13.315], [13.42, 1.404, 0.726], [6.049, 2.109, 7.47], [4.47, 8.6, 1.481], [7.642, 12.157, 11.465], [5.687, 12.489, 1.463], [3.663, 10.939, 0.978], [3.521, 11.073, 12.626], [10.224, 4.637, 4.353], [4.074, 12.974, 6.744], [11.764, 1.357, 2.502], [2.995, 1.348, 10.136], [7.346, 6.188, 0.098], [5.101, 12.57, 11.424], [1.307, 11.626, 1.842], [13.784, 8.162, 7.52], [10.109, 13.756, 1.894], [1.234, 1.366, 4.205]], "Si": [[4.092, 5.013, 9.53], [13.409, 1.501, 8.336], [6.834, 4.941, 3.705], [8.832, 7.473, 1.49], [8.373, 2.553, 1.598], [4.667, 6.468, 6.257], [2.91, 1.004, 6.018], [8.7, 6.605, 7.318], [6.433, 7.211, 7.684], [11.606, 6.783, 10.168], [2.595, 9.59, 5.103], [4.874, 2.768, 9.455], [11.513, 4.606, 0.415], [5.434, 8.307, 11.335], [9.094, 4.662, 8.577], [2.656, 7.167, 2.225], [3.544, 5.788, 13.397], [9.493, 6.882, 5.098], [5.874, 6.504, 9.864], [6.758, 4.275, 1.441], [7.759, 7.089, 3.559], [10.982, 6.936, 0.576], [8.224, 3.523, 5.009], [5.989, 8.647, 3.358], [7.643, 5.057, 10.406], [7.782, 1.676, 3.675], [10.536, 3.447, 2.216], [4.688, 8.603, 5.302], [4.643, 2.517, 5.552], [3.156, 4.966, 3.01], [8.267, 2.941, 7.247], [8.722, 5.658, 12.365], [11.176, 12.768, 9.466], [4.748, 4.724, 4.709]], "Te": [[6.932, 10.887, 13.801], [12.721, 8.492, 1.183], [5.96, 9.671, 7.216], [13.678, 13.25, 9.051], [10.2, 7.722, 12.377], [6.587, 2.917, 11.331], [12.416, 0.26, 12.796], [5.308, 1.149, 3.508], [2.669, 6.147, 7.748], [13.926, 3.88, 0.047], [13.055, 12.248, 4.58], [4.666, 0.446, 13.067], [1.58, 10.131, 7.371], [8.484, 0.553, 0.091], [11.11, 11.061, 11.272], [10.025, 8.293, 8.733], [3.338, 12.984, 9.359], [4.18, 3.793, 0.894], [9.825, 0.667, 9.931], [2.903, 11.876, 4.05], [9.043, 13.764, 4.29], [10.205, 3.669, 12.604], [7.162, 10.884, 3.47], [12.946, 3.144, 10.166], [1.448, 6.987, 0.04], [13.78, 8.015, 10.198], [10.226, 11.825, 7.341], [10.962, 11.293, 1.482], [1.623, 0.367, 1.712], [2.438, 4.694, 11.41], [0.967, 8.169, 3.839], [3.096, 9.096, 10.955], [1.34, 12.499, 12.347], [6.589, 13.735, 7.33], [12.249, 4.221, 5.995], [7.32, 9.699, 10.448], [1.013, 3.975, 3.892], [1.661, 2.325, 7.867], [11.086, 8.778, 4.713]]}}, "structure_relaxed_by_dft": {"cubic_cell_side_angstrom": 14.158, "positions_angstrom": {"Ge": [[11.568, 4.933, 8.734], [12.965, 0.741, 4.529], [11.872, 1.731, 6.509], [8.695, 10.024, 1.52], [11.74, 9.64, 7.169], [5.345, 7.391, 13.607], [1.995, 0.919, 12.532], [9.586, 0.878, 7.274], [0.888, 12.642, 6.248], [12.907, 11.832, 13.336], [13.456, 1.389, 0.719], [6.066, 2.113, 7.488], [4.472, 8.595, 1.488], [7.71, 12.117, 11.556], [5.644, 12.458, 1.437], [3.622, 10.92, 0.965], [3.5, 11.054, 12.626], [10.245, 4.654, 4.357], [4.197, 12.981, 6.705], [11.764, 1.359, 2.463], [3.03, 1.295, 10.123], [7.369, 6.207, 0.116], [5.13, 12.543, 11.464], [1.232, 11.527, 1.873], [13.794, 8.143, 7.572], [10.121, 13.746, 1.865], [1.229, 1.348, 4.148]], "Si": [[4.117, 4.985, 9.559], [13.444, 1.544, 8.311], [6.83, 4.942, 3.741], [8.827, 7.509, 1.544], [8.398, 2.566, 1.592], [4.647, 6.458, 6.276], [2.897, 0.963, 5.99], [8.721, 6.647, 7.345], [6.423, 7.207, 7.7], [11.606, 6.775, 10.246], [2.541, 9.585, 5.142], [4.913, 2.748, 9.495], [11.525, 4.649, 0.429], [5.431, 8.277, 11.351], [9.103, 4.692, 8.585], [2.654, 7.176, 2.235], [3.568, 5.762, 13.434], [9.492, 6.907, 5.108], [5.885, 6.482, 9.879], [6.772, 4.291, 1.462], [7.727, 7.102, 3.596], [10.995, 7.003, 0.609], [8.253, 3.522, 5.009], [5.963, 8.673, 3.412], [7.679, 5.086, 10.418], [7.843, 1.664, 3.682], [10.548, 3.483, 2.22], [4.632, 8.603, 5.351], [4.647, 2.487, 5.555], [3.175, 4.985, 3.03], [8.271, 2.981, 7.255], [8.736, 5.735, 12.383], [11.196, 12.835, 9.467], [4.744, 4.703, 4.747]], "Te": [[6.923, 10.784, 13.857], [12.816, 8.562, 1.099], [5.866, 9.665, 7.297], [13.691, 13.311, 9.074], [10.122, 7.855, 12.514], [6.623, 2.95, 11.381], [12.468, 0.293, 12.782], [5.375, 1.101, 3.54], [2.663, 6.125, 7.799], [13.931, 3.892, 0.05], [13.054, 12.285, 4.525], [4.644, 0.44, 13.036], [1.496, 10.177, 7.397], [8.536, 0.609, 0.032], [11.238, 11.093, 11.259], [10.06, 8.332, 8.759], [3.452, 12.942, 9.332], [4.221, 3.773, 0.934], [9.798, 0.681, 9.979], [2.787, 11.871, 4.084], [9.159, 13.816, 4.34], [10.239, 3.75, 12.608], [7.086, 10.942, 3.51], [12.981, 3.182, 10.145], [1.454, 6.971, 0.039], [13.8, 8.005, 10.232], [10.262, 11.861, 7.335], [11.025, 11.289, 1.452], [1.637, 0.303, 1.679], [2.439, 4.695, 11.44], [0.917, 8.203, 3.806], [3.093, 9.07, 10.931], [1.303, 12.425, 12.191], [6.65, 13.748, 7.311], [12.29, 4.288, 5.97], [7.35, 9.649, 10.487], [1.009, 3.982, 3.844], [1.695, 2.313, 7.871], [11.019, 8.862, 4.73]]}}, "run_times": ["melt and quench on a learned NEP in LAMMPS, and an anneal on PET-MAD-S 1.6, 6 runs (100 atoms): 1,394 to 1,851 s each on 4 vCPUs (AMD EPYC).", "r²SCAN+rVV10 relaxation in VASP, 6 runs (100 atoms): 436 to 1,188 s each on 16 vCPUs (AMD EPYC).", "r²SCAN response to a field in VASP, 3 runs (100 atoms): 1,317 to 2,815 s each on 16 vCPUs (AMD EPYC).", "r²SCAN+rVV10 force constants in VASP, 3 runs (100 atoms): 458 to 787 s each on 16 vCPUs (AMD EPYC, Intel Xeon).", "r²SCAN+rVV10 elastic constants in VASP, 6 runs (100 atoms): 558 to 1,125 s each on 16 vCPUs (AMD EPYC, Intel Xeon).", "HSE06 levels in VASP, 4 runs (100 atoms): 148 to 250 s each on 16 vCPUs (AMD EPYC, Intel Xeon).", "r²SCAN optical spectrum in VASP, 4 runs (100 atoms): 402 to 775 s each on 16 vCPUs (AMD EPYC, Intel Xeon).", "r²SCAN response to a field in VASP, with no result: 106 s on 16 vCPUs (AMD EPYC)."]}